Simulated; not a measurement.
{"title": "Selective deposition: a molecule's loss from a full layer of PhCOOH [benzoic acid] on bare Cu(111), by heat", "notation": "A star marks what is bound to the surface. Where an atom or a bond is called the face's, it may be the layer's.", "scope": "Only a few sorts of loss were searched, and “the by-product” is whatever leaves the layer. The molecule's going back as it came isn't among them. What a scission leaves on the metal wasn't followed further. No other isomer of what leaves was searched.", "series": [{"series": "Selective deposition: a molecule's loss from a layer of PhCOOH [benzoic acid] on each surface, by heat", "what_changes": "the surface"}, {"series": "Selective deposition: a molecule's loss from a layer of each inhibitor on bare Cu(111), by heat", "what_changes": "the inhibitor"}], "method": {"slab": "The slab was cut from the bulk crystal, with 4 atomic layers. The lowest 2 are held at the bulk's places. Its pattern was then repeated in a wider cell. It carries a layer of C₇H₅O₂ from PhCOOH, held by O–Cu bonds (PhCOOH → C₇H₅O₂* + ½ H₂), with 8 in the cell, or 5.4 per nm². Learned potentials proposed that packing, and it's full by our own criterion. For each sort of loss up to three molecules were tried, from the half that the potential finds better held (or the nearest pairs, for a disulfide), and the easiest is given. A weaker one may go sooner, and the last ones later. For this record DFT relaxed all but the 54 held atoms of the slab's 220 (Cu₁₀₈C₅₆H₄₀O₁₆), in a periodic cell of 13.08 by 13.08 Å at 120° (1.48 nm²) that is 30 Å high.", "dft": "Plane-wave PAW DFT, with a cutoff of 540 eV (around which the plane waves fade out), a 2×2 mesh of k-points shifted from Γ by 0.5 and 0.5 of a step, Gaussian smearing of 0.2 eV and a dipole correction. Structures were converged on r²SCAN+rVV10's own forces, to 0.03 eV/Å unless a doubt says otherwise, by our optimiser, in which a learned potential only chooses the next point. Each energy is then a single point with a search for lower electronic states, magnetic ones included. The values in optB88-vdW, rev-vdW-DF2 and RPBE are such single points on r²SCAN+rVV10's structures, and not those methods' own minima or saddles. RPBE has no dispersion term, so can put a state that dispersion binds, as it does a large adsorbed molecule, far too high.", "search_for_reactions": "The sorts of reaction were chosen by rule, from the molecule's groups and the face's sites. Each was searched with the potential PET-MAD (PET-MAD-S 1.6, learned from r²SCAN without spin), with D3(BJ) added, from many conformers at a few sites of each kind, by climbing from half-made bonds and by driving them. DFT followed the likeliest paths of the likeliest sorts, going by their tops and by how firmly their products are held. A product is its own path's, and a lower one may lie at another site. A saddle has a negative curvature in DFT, and was followed down on both sides. No barrier was searched for between the layer and a path's own start. A lower path, or another reaction altogether, may exist.", "warnings": "The optimiser's points go through the program's interface for dynamics, which can warn of a trajectory's energy whenever the search jumps to an unrelated structure. A real change of electronic state at a given structure shows against its single point, and is then listed as a doubt.", "states": "All of these are r²SCAN+rVV10's, unless a key names another method. An atom's number is its place in the cell, and a bonded neighbour is any atom within about 1.3 times the sum of the covalent radii, which at a saddle can be a mere contact. Energies count from the surface before the step, with any arriving gas far away. An imaginary wavenumber is from DFT's curvature along a direction that the optimiser's model gave, so its size is a lower limit. The dipole is the whole cell's, and is positive where its positive end is on top. Lists of vibrations hold the other atoms still, and so can give a smaller imaginary one. Positions are those of the molecule and the atoms that hold it, with the vacuum along +z."}, "known_errors": ["This method's transition states missed our check against measurements: r²SCAN+rVV10 put 18 of 19, mostly of small molecules on silicon and metals, lower against the gas than experiments do, and was off by 0.38 eV on average (76% of their mean size, or 3.7 decades in a rate at 250 °C), and rev-vdW-DF2 by 0.30 eV (59%). A second check judged r²SCAN+rVV10's mean errors by pass marks that we fixed beforehand. Its measurements are mostly of small molecules, and its desorptions mostly of weakly bound ones, near 200 K. The 55 free-energy barriers to desorption from metals were 22% off, mostly too high, which passes, but is no better than guessing one value for all (rev-vdW-DF2 was 30% off, mostly too low, and misses). Without Au and Ag r²SCAN+rVV10's error is 32%, which would miss. The 31 on bare oxides and graphite were 18% off, which passes (rev-vdW-DF2 was 29% off, and misses). The 20 prefactors of desorption were 1.5 decades off, mostly too high, which only just passes, but is no better than guessing one value for all. The 16 free-energy barriers to a first reaction on metals were 26% off, mostly too low, which misses (rev-vdW-DF2 was 26% off, mostly too low, and misses). The 14 free-energy barriers to a layer's decomposition on metals were 51% off, mostly too high, which misses, and is no better than guessing one value for all (rev-vdW-DF2 was 50% off, and misses). The worst was four times too high, in a perfect layer that left its fragments no free site, and 3 more layers gave no value. The 10 chances that a precursor reacts at a collision were 4.2 decades off, too high in 8, which misses, and is no better than guessing one value for all (rev-vdW-DF2 was 4.0 decades off, too high in 8, and misses). About half of those references are our estimates from the dose that saturates a face, whereas the calculation is for its best site. The 12 chances that H₂ or CH₄ reacts at a collision with a metal were 1.6 decades off, too high in 12, which passes (rev-vdW-DF2 was 1.0 decades off, too high in 10, and passes). The 43 full layers' densities were 27% off, which misses. On metals the outcome was right for 42 of 43 molecules that react on heating, and 18 of 27 that leave whole, which misses. Another 5 of its slowest cases hadn't ended. No rate was checked for a precursor of Mo, Ru or Hf, on a native oxide, or for any precursor on a layer.", "Outside the rates, energies are electronic ones, extrapolated to no smearing, with no zero-point, thermal or entropy terms and no spin–orbit coupling. They hold for this slab and coverage, and the slab's size wasn't varied for this case.", "The layer is one small, perfect patch, and its neighbours' rearranging adds noise to every energy. A molecule beside a gap, a step or an earlier loss may go much sooner. One that has made further bonds to the face or to its neighbours, which this layer leaves out, may go much later.", "These are calculated steps on ideal slabs, and no forecast of whether or where a film grows, even where the methods agree. A rule that we built on such steps called 22 of 50 published cases of selective deposition rightly (44%), where always saying “no selectivity” gets 25."], "doubts": ["An acid's layer on a metal may also decompose by C–H scission, which wasn't searched, and so may go far sooner than this.", "Some of these results are doubtful; see the notes after them."], "reactions": [{"sort": "C–O scission", "equation": "C₇H₅O₂* → C₇H₅O* + O*", "reacting_bonds": {"where_the_path's_search_began": "with the C brought to a Cu atom bonded to nine Cu and one O, for the third molecule that was tried", "bonds_to_break": ["C124–O123"], "pairs_that_the_search_drew_together": ["C124–Cu101"]}, "outcome": "One saddle was found on the path.", "doubts": ["Some of these results are doubtful; see the notes after them."], "values": [{"quantity": "energy of the highest saddle, from the surface before it", "eV": {"r²SCAN+rVV10": 2.35, "optB88-vdW": 2.38, "rev-vdW-DF2": 2.35, "RPBE": 2.79}, "agreement": "The slab's 3 methods with dispersion agree on the sign, and span 0.03 eV, or 1% of r²SCAN+rVV10's value. RPBE, without dispersion, has the same sign as r²SCAN+rVV10."}, {"quantity": "reaction energy with all the products on the surface, from the surface before it", "eV": {"r²SCAN+rVV10": 2.0, "optB88-vdW": 2.11, "rev-vdW-DF2": 2.09, "RPBE": 2.6}, "agreement": "The slab's 3 methods with dispersion agree on the sign, and span 0.11 eV, or 5% of r²SCAN+rVV10's value. RPBE, without dispersion, has the same sign as r²SCAN+rVV10."}], "states": [{"state": "the path's start", "is": "a minimum", "energy_eV": 0.05, "lengths_Å": {"C124–O123": 1.26, "C124–Cu101": 2.74}, "other_bonds_since_the_reactants": "Cu89–O181 and Cu98–O167 formed, and Cu90–O195 and Cu104–O207 parted"}, {"state": "the saddle", "is": "a saddle", "energy_eV": 2.35, "lengths_Å": {"C124–O123": 1.97, "C124–Cu101": 2.0}, "imaginary_wavenumber_per_cm": 328, "bonded_neighbours_Å": {"Cu101": "O123 1.94, C124 2.00, 9 Cu at 2.42 to 2.71", "O123": "Cu104 1.91, Cu101 1.94, Cu105 1.98", "C124": "O125 1.25, C126 1.47, Cu101 2.00"}, "bader_charges_e": {"Cu101": 0.3, "O123": -0.96, "C124": 0.84}, "work_function_eV": 3.23, "dipole_e_Å": 1.4, "other_bonds_since_the_reactants": "Cu89–O181, Cu98–O167, Cu104–O123 and Cu105–O123 formed, and Cu90–O195, Cu96–O125 and Cu104–O207 parted"}, {"state": "the path's end", "is": "a minimum", "energy_eV": 2.0, "lengths_Å": {"C124–O123": 2.83, "C124–Cu101": 2.04}, "bonded_neighbours_Å": {"Cu101": "O123 1.88, C124 2.04, 9 Cu at 2.38 to 2.80", "O123": "Cu105 1.86, Cu104 1.87, Cu101 1.88", "C124": "O125 1.27, C126 1.48, Cu101 2.04, Cu96 2.20"}, "bader_charges_e": {"Cu101": 0.41, "O123": -1.02, "C124": 0.61}, "work_function_eV": 3.25, "dipole_e_Å": 1.38, "other_bonds_since_the_reactants": "Cu89–O181, Cu96–C124, Cu98–O167, Cu104–O123 and Cu105–O123 formed, and Cu90–O195, Cu96–O125 and Cu104–O207 parted"}], "vibrations_at_its_top": {"method": "r²SCAN+rVV10, harmonic, with imaginary wavenumbers written as negative", "moving_atoms": "CCuO", "zero_point_energy_less_the_reactants_eV": -0.09, "wavenumbers_per_cm": [1167, 806, 482, 419, 386, 196, 179, 136, -307]}, "positions_Å": {"the saddle": "Cu101 0.68 8.92 12.33; Cu104 0.71 6.22 12.11; Cu105 2.90 7.57 12.23; O123 1.32 7.45 13.43; C124 -0.22 8.49 14.07; O125 -1.25 7.82 13.93; C126 0.10 8.92 15.44", "the path's end": "Cu96 -1.42 10.08 12.16; Cu101 0.61 8.88 12.48; Cu104 0.71 6.23 12.12; Cu105 2.96 7.56 12.16; O123 1.50 7.44 13.31; C124 -0.79 8.98 13.96; O125 -1.78 8.19 13.88; C126 -0.38 9.23 15.35"}, "notes_on_the_results": {"doubts": ["By the path's start, Cu89–O181 and Cu98–O167 formed, and Cu90–O195 parted too. The energies include that."]}}], "rates": {"about": "Rates are by transition-state theory, from each named method's energies on r²SCAN+rVV10's structures, with a value for each temperature. The spread is the range of the methods' logarithms. rev-vdW-DF2 and optB88-vdW are close kin, so their agreement shows little. Gases are ideal, with their translation, rigid rotation, symmetry number and spin. Calculated vibrations are r²SCAN+rVV10's harmonic ones, of the whole molecule and of the surface's light atoms that it engages. A small imaginary one counts as real, and any under 50 cm⁻¹ is raised to that. Estimated vibrations come from a rule of ours, which turns a gas's rigid motions into soft vibrations and is fitted to calculated ones, so their prefactors are only typical ones. On 919 calculated states, most of them outside that fit, it misses the free energy's thermal part by 12% on average (about 13-fold in a rate at 280 °C), and by far more with bulky ligands, so it's shifted to match a like calculated state where there is one. “At once” marks a constant over kT/h, about 10¹³ s⁻¹, where this theory fails and no spread is given. A reaction's rate is how fast an unreacted site is converted for good, if that were its only reaction. A product can fall back until its by-product leaves, or until a further step uses it up, which is assumed to take a second. Only the time that a site spends unreacted is counted, so a rate can exceed that step's. Tunnelling, other conformers and a weakly bound molecule's free gliding are left out, so the spread isn't the whole error. These are single steps on an ideal face, and not rates of growth.", "celsius": [150, 250, 350, 450], "reactions": [{"equation": "C₇H₅O₂* → C₇H₅O* + O*", "note": "By r²SCAN+rVV10 at 150 °C its product mostly falls back, so its rate rests on the assumed further step, and would be higher if that is quicker, as when its parts move apart on the metal or one of them desorbs.", "vibrations": "calculated and estimated", "over_its_transition_state": {"log10_prefactor_per_second_at_250_C": 13.2, "arrhenius_activation_energy_eV_at_250_C": {"r²SCAN+rVV10": 2.3, "rev-vdW-DF2": 2.3, "optB88-vdW": 2.33}, "log10_rate_constant_per_second": {"r²SCAN+rVV10": [-14.2, -9.0, -5.4, -2.8], "rev-vdW-DF2": [-14.2, -8.9, -5.4, -2.8], "optB88-vdW": [-14.6, -9.3, -5.6, -3.0], "spread": [0.4, 0.4, 0.2, 0.2]}}, "log10_reverse_rate_constant_per_second": {"r²SCAN+rVV10": [8.7, 9.6, 10.2, 10.7], "rev-vdW-DF2": [9.9, 10.6, 11.1, 11.4], "optB88-vdW": [9.8, 10.5, 11.0, 11.3], "spread": [1.2, 1.0, 0.9, 0.7]}, "log10_rate_of_first_reaching_its_product_per_site_per_second": {"r²SCAN+rVV10": [-14.2, -9.0, -5.4, -2.8], "rev-vdW-DF2": [-14.2, -8.9, -5.4, -2.8], "optB88-vdW": [-14.6, -9.3, -5.6, -3.0], "spread": [0.4, 0.4, 0.2, 0.2]}, "log10_rate_per_site_per_second": {"r²SCAN+rVV10": [-22.9, -18.6, -15.7, -13.5], "rev-vdW-DF2": [-24.1, -19.5, -16.4, -14.2], "optB88-vdW": [-24.3, -19.7, -16.6, -14.4], "spread": [1.4, 1.1, 0.9, 0.9]}}]}, "notes_on_the_results": {"doubts": ["In C₇H₅O₂* → C₇H₅O* + O* nothing was followed to the gas. Its products lie where the path ended, which may be far above their lowest places. So the molecule may decompose nearly as fast as it crosses that top."]}, "run_times": ["r²SCAN+rVV10 relaxation, with the learned potential PET-MAD choosing the steps (220 atoms): 191 s on 16 vCPUs (AMD EPYC).", "r²SCAN+rVV10 single point, with a search for lower electronic states, 4 runs (220 atoms): 2,110 to 4,932 s each on 16 vCPUs (AMD EPYC, Intel Xeon).", "search for the step's paths with the learned potential PET-MAD and D3(BJ) (220 atoms): 2,933 s on 32 vCPUs (Intel Xeon).", "r²SCAN+rVV10 search for saddles and their ends in the DFT code, with the learned potential PET-MAD choosing the steps (220 atoms): 5,838 s on 16 vCPUs (AMD EPYC).", "rev-vdW-DF2 single point, with a search for lower electronic states (220 atoms): 2,656 s on 16 vCPUs (Intel Xeon).", "optB88-vdW single point, with a search for lower electronic states (220 atoms): 3,060 s on 16 vCPUs (Intel Xeon).", "RPBE single point, with a search for lower electronic states (220 atoms): 2,890 s on 16 vCPUs (Intel Xeon).", "a run of the DFT code that needed more memory (220 atoms): 896 s on 16 vCPUs (AMD EPYC).", "rev-vdW-DF2 single points on 2 structures in the DFT code, with a search for lower electronic states (220 atoms): 988 s on 32 vCPUs (AMD EPYC).", "optB88-vdW single points on 2 structures in the DFT code, with a search for lower electronic states (220 atoms): 6,632 s on 16 vCPUs (Intel Xeon).", "RPBE single points on 2 structures in the DFT code, with a search for lower electronic states (220 atoms): 5,241 s on 16 vCPUs (Intel Xeon).", "r²SCAN+rVV10 force constants by finite differences in the DFT code, 2 runs (220 atoms): 3,427 to 3,816 s each on 16 vCPUs (Intel Xeon)."]}